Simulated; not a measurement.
{"formula": "ZnMnGa4Se8", "space_group": "P-4", "property": "band gap and magnetic moments under pressure", "method": {"name": "r²SCAN+rVV10, from cells of slightly less and more volume with the shape and atoms relaxed, at 0 K", "program": "dft", "known_error": "In our tests of r²SCAN on nine mostly stiff crystals without moments, the gap's dE/d ln V was on average 1.0 eV from the measured one and its dE/dP 7 meV per GPa, though a soft crystal's error per GPa can be many times that, and those tests say nothing of a magnet's slopes."}, "notes": ["The remaining notes are on the crystal's structure and ground state.", "Without a U, the gap in r²SCAN+rVV10 of a compound with moments on an open d shell can be several times too narrow.", "r²SCAN+rVV10 can choose the wrong magnetic order, or give one to a crystal that really has none."], "caution": "Some of these results are doubtful; see the notes after them.", "values": {"gap_slope_with_pressure_meV_per_GPa": null, "gap_slope_with_log_volume_eV": null, "least_direct_gap_slope_with_log_volume_eV": null, "log_moment_slope_with_log_volume": 0.05, "hydrostatic_bulk_modulus_GPa": 44.4}, "structure": {"cell": {"a": 5.584, "c": 10.842}, "sites": [["Zn", "1a", 0, 0, 0], ["Mn", "1d", 0.5, 0.5, 0.5], ["Ga", "1b", 0, 0, 0.5], ["Ga", "1c", 0.5, 0.5, 0], ["Ga", "2g", 0, 0.5, 0.2478], ["Se", "4h", 0.2309, 0.2527, 0.6359], ["Se", "4h", 0.2423, 0.7345, 0.8678]], "relaxed_in": "r²SCAN+rVV10", "starting_structure": "a calculated one from the Materials Project"}, "ground_state": {"method": "r²SCAN+rVV10", "program": "dft", "energy_above_hull_meV_per_atom": 1, "band_gap_eV": 2.0, "magnetic_order": "antiferromagnetic"}, "notes_on_the_results": {"notes": ["With 2% less and more volume (steps of 0.02 in ln V), and the shape and atoms relaxed, in the same magnetic order, the pressure changes by +0.93 and −0.84 GPa, which is a bulk modulus of 44.4 GPa. Each 1% of volume changes a by 0.38% and c by 0.25%.", "The r²SCAN+rVV10 gap changes by +21 meV when squeezed and by −51 meV when stretched. Those make no single slope. The squeezed side alone gives a dE/d ln V of −1.06 eV and the stretched side −2.56, and neither counts as a result.", "The least direct gap changes by +21 meV when squeezed and by −51 meV when stretched. Those make no single slope. The squeezed side alone gives a dE/d ln V of −1.06 eV and the stretched side −2.56, and neither counts as a result.", "The integral of the spin density's size, which is 0.36 μB per atom, changes by −0.09% when squeezed and by +0.09% when stretched, so d ln m/d ln V is 0.05."]}, "run_times": {"this_property": ["r²SCAN+rVV10 relaxation in a fixed cell, 7 runs (28 atoms, 64 k-points, spin-polarised): from 2.0 min (1 step) to 5.2 min (5 steps) on 16 vCPUs (AMD EPYC), summing to 24 min.", "r²SCAN+rVV10 single point with band energies, 3 runs (28 atoms, 64 k-points, bands at 27 k-points, spin-polarised): 83 s to 1.8 min each on 16 vCPUs (AMD EPYC), summing to 4.7 min.", "Together these used 7.6 vCPU-hours."]}}